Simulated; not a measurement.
{"formula": "Ba3SnO5", "space_group": "I4/mcm", "property": "effective masses", "method": {"name": "r²SCAN without spin–orbit coupling or phonons, as the bare bands' conductivity masses, averaged over each edge's carriers at 300 K", "program": "The DFT code and BoltzTraP2 26.3.1", "known_error": "In our tests against HSE06 with spin–orbit coupling, r²SCAN's mean masses were 8% off for the electrons of 12 semiconductors and 13% off for the holes of nine, which were mostly too light."}, "notes": ["A carrier's mass is the harmonic mean over directions.", "The distance to the next band is the least at one k-point, among the states within 0.1 eV of the edge.", "Spin–orbit coupling on its heavy atoms can change the masses markedly.", "Values are capped at 50 mₑ. A heavier mass is only rough, and the interpolation's noise can make it far too light.", "The remaining notes are on the crystal's structure and ground state.", "The gap of an oxide of Zn, Cd, In or tetravalent Sn in r²SCAN is often half the real one."], "values": {"electron_mass_mₑ": 0.49, "electron_masses_by_direction_mₑ": {"in the ab plane": 0.52, "along c": 0.42}, "electron_density_of_states_mass_mₑ": 0.47, "effective_density_of_conduction_states_at_300_K_per_cm3": 8.2e+18, "conduction_bottom_at": "Γ", "distance_to_the_next_conduction_band_eV": 0.78, "hole_mass_mₑ": 1.4, "hole_masses_by_direction_mₑ": {"in the ab plane": 0.96, "along c": "over 50"}, "hole_density_of_states_mass_mₑ": 8.2, "effective_density_of_valence_states_at_300_K_per_cm3": 5.9e+20, "valence_top_at": "Γ", "distance_to_the_next_valence_band_eV": 0.0}, "structure": {"cell": {"a": 7.317, "c": 12.409}, "sites": [["Ba", "4a", 0, 0, 0.25], ["Ba", "8h", 0.1812, 0.6812, 0], ["Sn", "4b", 0, 0.5, 0.25], ["O", "4c", 0, 0, 0], ["O", "16l", 0.1474, 0.6474, 0.3481]], "relaxed_in": "r²SCAN", "starting_structure": "a calculated one from the Alexandria database"}, "ground_state": {"method": "r²SCAN", "program": "dft", "energy_above_hull_meV_per_atom": 111, "magnetic_order": "none"}, "notes_on_the_results": {"notes": ["Holes, whose edge lies at Γ: 0.96 mₑ in the ab plane and over 190 along c, with a harmonic mean of 1.43. Their density-of-states mass, with all bands and valleys, is 8.21 mₑ. Two bands meet at the edge."]}, "run_times": {"this_property": ["r²SCAN single point with band energies, 2 runs (18 atoms, 32 k-points): 10 s (bands at 1 k-point) and 16 s (bands at 27 k-points) on 4 vCPUs (AMD EPYC).", "r²SCAN single point with band energies, 5 runs (18 atoms, 32 k-points): from 18 s (bands at 154 k-points) to 27 s (bands at 320 k-points) on 16 vCPUs (AMD EPYC), summing to 1.9 min.", "BoltzTraP2, band interpolation and Boltzmann transport (18 atoms, 4 bands, 658 irreducible k-points): 12 s on 4 vCPUs (Intel Xeon).", "Together these used 33 vCPU-minutes."]}}